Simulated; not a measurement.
{"formula": "ZrPd5Au6", "space_group": "Cmmm", "property": "Mössbauer parameters", "of": {"nucleus": "197Au"}, "method": {"name": "r²SCAN", "program": "dft", "known_error": "Those of linear gold(I) were 11 to 38% too small, and those of square-planar gold(III) up to 1.9 mm/s off, most of all where the measured one is near zero."}, "notes": ["Spin–orbit coupling is left out, which can move the gradients at and beside Au. In our tests it moved some heavy elements' by next to nothing, and Bi's in Bi₂Se₃ by over half.", "Where the asymmetry is near 1, the signs and Vzz's axis say little."], "structure": {"cell": {"a": 4.034, "b": 12.19, "c": 8.083}, "sites": [["Zr", "2a", 0, 0, 0], ["Pd", "2d", 0, 0, 0.5], ["Pd", "4i", 0, 0.3394, 0], ["Pd", "4j", 0, 0.3344, 0.5], ["Au", "4l", 0, 0.5, 0.255], ["Au", "8n", 0, 0.1679, 0.2528]], "relaxed_in": "r²SCAN", "starting_structure": "a calculated one from the Alexandria database"}, "values": {"sites": {"Au1": {"isomer_shift_mm_per_s": null, "quadrupole_splitting_mm_per_s": -0.78, "Vzz_1e21_V_per_m2": -6.68, "asymmetry": 0.83, "Vzz_axis": "along b"}, "Au2": {"isomer_shift_mm_per_s": null, "quadrupole_splitting_mm_per_s": 0.78, "Vzz_1e21_V_per_m2": 7.38, "asymmetry": 0.06, "Vzz_axis": "along its bonds to Pd and Zr"}}}, "ground_state": {"method": "r²SCAN", "program": "dft", "energy_above_hull_meV_per_atom": 42, "magnetic_order": "none"}, "notes_on_the_results": {"notes": ["The parameters are for atoms at rest. Velocities are for the γ ray of 77.3 keV. The splitting has the sign of eQVzz, for the ground level's tabulated quadrupole moment Q of +547 mb (Stone, IAEA, INDC(NDS)-0833, 2021). A site's number counts its element's sites in the structure's order.", "At Au1 the isomer shift comes out as +2.10 mm/s.", "At Au2 the isomer shift comes out as +1.09 mm/s.", "By Löwdin's projections in the DFT code, Au1's d orbitals hold 9.64 electrons, and dxy + dx²−y² − (dxz + dyz)/2 − dz² is −0.04, with z along the axis of Vzz; Au2's d orbitals hold 9.68 electrons, and dxy + dx²−y² − (dxz + dyz)/2 − dz² is +0.05, with z along the axis of Vzz. These counts move charge from anions to cations, so they compare only between sites with like neighbours, and to about 0.03 electron. A positive imbalance makes Vzz more positive, but uneven p orbitals, which aren't counted, often outweigh it.", "The isomer shift is against a source in Pt, from the density at the nucleus by a straight line that is fitted to the measured shifts of 12 sites. It misses those by nearly a fifth of their range, so the shift isn't given as a value."]}, "run_times": {"this_property": ["r²SCAN single point with electric field gradients (12 atoms, 960 k-points): 3.0 min on 4 vCPUs (Intel Xeon).", "r²SCAN single point with electric field gradients on a coarser k-mesh as a check (12 atoms, 432 k-points): 44 s on 4 vCPUs (Intel Xeon).", "r²SCAN single point (12 atoms, 432 k-points): 87 s on 4 vCPUs (Intel Xeon).", "Together these used 21 vCPU-minutes."]}}